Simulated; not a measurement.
{"film": "amorphous In–Ga–Zn oxide (In:Ga:Zn = 2:1:3)", "defect": "one added H", "series": "Added H atoms in amorphous In–Ga–Zn oxide (In:Ga:Zn = 2:1:3), from site to site", "method": "Plane-wave PAW DFT in our DFT code, at the one k-point (¼, ¼, ¼) and at the film's own fixed lattice. r²SCAN found the structures, with the middle of a smooth cutoff at 330 eV in the searches and then at 540 eV. HSE06, DD-PBE0 and HISS are single points at those structures, at 510 eV. DD-PBE0 has 1/ε∞ = 0.26 of exact exchange, by the film's calculated ε∞, and HISS is a double range-separated hybrid. An even number of electrons was relaxed without spin, and then tested for a lower magnetic state in r²SCAN, but in the hybrids only at saddles with a narrow gap. \"HSE06, relaxed\" is no single point, but has each structure converged again in HSE06. At each charge DFT relaxed starting structures about the site, and for a full shell that stayed there a learned potential proposed more. The lowest form at the site was taken, which needn't be the lowest in the cell. Where hops were searched, it then settled, step by step, into any lower minimum that it reaches with its electrons kept, either over less than 0.2 eV or, if that minimum is no hop away, by a way no higher than its lowest hop. Values are for the settled form unless they say otherwise. H was searched throughout one sphere, of radius 3.5 Å about an O, so its forms lie at different places. At +1 it's a hydroxyl. At −1 it was searched as H⁻ on metal, and separately as a hydroxyl beside two electrons that metals trap within 4.2 Å of the H, and a level takes the lower of those in each method unless it says otherwise. That second search mostly began by drawing two metals together as the O between them made way. It had no learned potential, hops or settling, so how fast its form arises is unknown, and charge 0 wasn't started from it. A formation energy has the Fermi level at the conduction edge, counts O from ½O₂ and H from ½H₂ at rest, and has Kumagai and Oba's correction for a charge's images. A level (q/q′) is the Fermi level at which those charges tie. Levels are counted from the same method's conduction edge in the perfect cell, with its atoms at rest, so a negative one is in the gap and a positive one in the band. That edge is at Γ, from a 2×2×2 mesh. Electrons that spread over more than a quarter of the atoms are the band's, and give no value. Atoms' shares and charges, lengths and harmonic wavenumbers are r²SCAN's. A free energy adds the ideal gas and three modes for each atom that comes or goes, and no other change in the film's vibrations or edges. To see whether the glass itself had relaxed, each full shell's form was undone, with any missing O put back in the best of up to 25 holes. A form one hop away wasn't, and may include such a gain. It's the end of one of the lowest few hops, and others may end lower. In, Ga and Zn count as bonded to O within 2.65, 2.35 and 2.5 Å, and to H within 2.45, 2.2 and 2.25. A bond to O is broken or made if it passes that by 0.15 Å on both sides. Coordinates are in Å from the O, the vacant site, the H or the middle of two H.", "film's_making": "The film is modelled by 7 cubic, periodic and stoichiometric cells of 162 atoms, with no surface and no hydrogen of their own. A learned potential cooled each from a melt, at 10 K/ps from 1,900 to 700 K, at no pressure. 3 more of this film's cells were dropped for beginning to crystallise. r²SCAN relaxed the cells to zero pressure, though a cube keeps a shear stress of about 1 GPa, and aged them: it put a vacancy (neutral, and +2) or a proton at each O, or a hydride beside each metal atom, relaxed, undid that and relaxed again, and kept any form that was over 0.04 eV lower with no O–O or metal–metal bond. A wider search can still find lower ones. A sputtered or ALD film isn't made so, and its structure may differ.", "known_errors": "At 34 sites r²SCAN's search was repeated with twice the effort and another seed. Of their 60 forms, 49 kept their energy within 0.05 eV. Seven came out lower, by up to 0.4 eV (about 30% of r²SCAN's gap), and four higher, by up to 0.75. Forms in five compositions were relaxed again in cells eight times as large, in r²SCAN at the lower cutoff and with no new search. Some bare vacancies then gave their electrons to the band, and fell by 0.4 to 1.5 eV (30% of r²SCAN's gap or more), so the small cell can hold forms that a film wouldn't. They were all three neutral ones whose filled level lay within 0.3 eV of the conduction edge, three of 13 from there to 0.7, and seven of nine at +1 within 0.6, but none of 13 deeper forms. With electrons kept at the defect, 39 levels moved by 0.05 eV (root mean square; 4% of that gap), and 81 formation energies by 0.06, but 20 others, in which more than five atoms move over 0.5 Å, by 0.18 (15%). At the same structures, 16 r²SCAN levels differed in VASP by 0.04 eV, and 40 formation energies by 0.07 (root mean squares; 3 and 5% of the gap). From each method's conduction edge, 29 levels lay on average 0.57 eV higher in r²SCAN than in the RPA with G₀W₀'s edge, and 0.40 higher in HSE06 (19 and 14% of G₀W₀'s gap). DD-PBE0's and HISS's differed from the RPA's by 2 and 5% of it (root mean squares), though their gaps are 17% wider. Those tests were made before the hydroxyl was searched at −1. With about twice the starts its energy stayed within 0.05 eV at 17 of 24 sites, fell at six, by up to 0.3 eV (about 25% of r²SCAN's gap), and rose at one, by 0.4. A site then also starts from the whole cell's other minima, which lowered about one in eight, by a median of 0.3 eV and up to 1.2. Others may be missed by as much. In cells eight times as large, 20 forms with two electrons trapped beside one H were relaxed again too. Five of the nine whose filled level lay over r²SCAN's conduction edge or within 0.3 eV of it gave them to the band, but none of 11 deeper ones. With their electrons kept, their levels moved by 0.05 eV (root mean square; 3% of r²SCAN's gap). With the hydroxyl, 13 r²SCAN levels differed in VASP by 0.02 eV (2% of the gap), and 11 lay on average 0.57 eV over the RPA's, HSE06's 0.36 over, DD-PBE0's 0.04 under and HISS's 0.06 over (19, 12, 1 and 2% of G₀W₀'s gap). The correction for images puts its whole charge at the H, which by a model of two point charges lowers its level by about 0.02 eV.", "lab_check": "We found no measured thermodynamic level or formation energy of this defect in an amorphous film, so those and their trends with composition are unchecked. r²SCAN and HSE06 make H a shallow donor in crystalline ZnO, In₂O₃ and β-Ga₂O₃, as H or muonium is observed to be, while DD-PBE0 and HISS put its (+1/−1) level 0.3 eV under β-Ga₂O₃'s conduction edge. In dense amorphous InGaZnO₄ each method makes the lowest H⁺ stabler than the lowest H⁻ up to the conduction edge, in all eight cells, and in HSE06 no neutral atom was stable at any of 58 sites, as measured carriers and muons imply. A hydroxyl beside two trapped electrons, which was searched after that check, is stabler than the cell's lowest H⁺ at the edge in one of them in DD-PBE0 and HISS, and in none in r²SCAN or HSE06. With no bar set, H⁻'s filled level there (at the 50 or so sites where it stood out from the valence band) was on average 27% shallower in HSE06 than a measured state that grows with H but may be OH's, and 3 to 6% deeper in HISS and DD-PBE0. Five of hydrogen's harmonic wavenumbers in crystalline ZnO and In₂O₃ were 5.3% from measured ones in r²SCAN (root mean square, with the stretches' anharmonicity taken out), which just misses our bar of 5%. HSE06's gap of amorphous InGaZnO₄ is 21% under measured ones, and DD-PBE0's and HISS's are 8 to 9% over.", "cell": {"atoms": "In24 Ga12 Zn36 O90", "side_Å": 12.63, "film's_density_g/cm³": 6.06}, "site": "cell 2, site 155, an O that was chosen at random, apart from its cell's others", "cell's_gap_eV": {"r²SCAN": 1.14, "HSE06": 2.24, "DD-PBE0": 3.03, "HISS": 3.15, "HSE06, relaxed": 2.3}, "calculated_static_permittivity_in_the_correction": 14.4, "charges": [{"charge": "+1", "starting_structures": "54, of which 9 went to another place or bonding", "hydrogen_is": "a hydroxyl", "hydrogen": [{"nearest_O_Å": 0.979, "next_O_Å": 1.95, "between_those_O_Å": 2.89, "nearest_O's_metals": "Zn at 2.01 Å (4 O), Zn at 2.02 Å (4 O), Zn at 2.04 Å (4 O)", "Bader_charge_e": 0.61}], "from_the_chosen_site_Å": 3.39, "film's_change": {"furthest_move": "O by 0.68 Å", "move_over_0.5_Å": "2 O and 1 In", "bonds_broken": "1 In–O", "bonds_made": "1 In–O"}, "atoms_within_3.5_Å_xyz": "H 0.00 0.00 0.00; O -0.89 0.41 0.01; O 1.76 -0.50 -0.66; Zn -2.17 -1.12 -0.25; Zn -0.73 2.13 -1.03; In 2.22 -0.18 1.48; Zn -1.60 1.36 1.66; O -1.11 -2.44 0.90; O 1.74 1.86 1.25; In 1.13 0.35 -2.75; O 0.84 -1.04 2.69; O 0.93 2.27 -1.94; Ga -0.95 -1.65 2.63; O -2.09 -0.19 2.63; Ga 2.53 -2.16 -0.72; O -1.91 -2.19 -1.87; Zn 2.29 2.58 -0.54", "H's_wavenumbers_cm⁻¹": [3458, 962, 850], "formation_energy_eV": {"r²SCAN": -0.8, "HSE06": -0.64, "DD-PBE0": -0.31, "HISS": -0.32, "HSE06, relaxed": -0.61}, "of_which_the_images'_correction_in_r²SCAN_eV": 0.08}, {"charge": "0", "searched_without": "any start from the hydroxyl beside trapped electrons, which with one electron may be a form too, and the lowest", "starting_structures": "2, of which 1 trapped their charge elsewhere in the film and 1 gave electrons to the conduction band", "no_form": "r²SCAN found none here, and the hybrids weren't tried."}, {"charge": "−1", "searched_as": "H⁻ on metal", "starting_structures": "45, of which 7 went to another place or bonding and 5 gave electrons to the conduction band", "hydrogen_is": "H on metal", "hydrogen": [{"nearest_O_Å": 2.38, "its_metals": "Zn at 1.58 Å (3 O), Zn at 1.86 Å (4 O)", "Bader_charge_e": -0.41}], "from_the_chosen_site_Å": 2.62, "film's_change": {"furthest_move": "O by 1.38 Å", "move_over_0.5_Å": "2 O", "bonds_broken": "1 Zn–O", "bonds_made": "1 In–O and 1 Ga–O"}, "atoms_within_3.5_Å_xyz": "H 0.00 0.00 0.00; Zn -0.95 -1.20 0.38; Zn 0.51 1.79 -0.07; O 1.29 1.12 1.66; O -1.27 2.11 -0.75; O -0.02 0.22 -2.62; O -0.73 -2.42 -1.21; Zn -0.42 1.25 2.50; O 0.08 -2.52 1.60; Zn -1.92 0.64 -2.27; O -2.84 -0.73 0.86; In 2.38 0.17 -1.94; Ga 0.03 -1.63 -2.71; O 2.12 2.10 -1.16; O 3.27 -0.63 0.01; O -0.87 -0.39 3.33", "H's_wavenumbers_cm⁻¹": [1784, 663, 515], "highest_filled_Kohn–Sham_level_with_over_8%_on_H,_where_near_or_over_the_valence_edge_eV": {"r²SCAN": -1.04, "HSE06": -1.96, "DD-PBE0": -2.74, "HISS": -2.79}, "formation_energy_eV": {"r²SCAN": 1.67, "HSE06": 1.6, "DD-PBE0": 1.25, "HISS": 1.3}, "of_which_the_images'_correction_in_r²SCAN_eV": 0.09, "to_add_for_a_free_energy_eV": {"for its H, against 0.05 bar of H₂": {"100 °C": 0.3}}}, {"charge": "−1", "searched_as": "a hydroxyl beside two trapped electrons", "starting_structures": "96, of which 56 gave electrons to the conduction band, 2 trapped their charge elsewhere in the film and 5 went to another place or bonding. The structure given was relaxed from a minimum of another search in this cell", "hydrogen_is": "a hydroxyl", "hydrogen": [{"nearest_O_Å": 0.976, "next_O_Å": 2.12, "between_those_O_Å": 3.04, "nearest_O's_metals": "Zn at 2.01 Å (4 O), Zn at 2.02 Å (4 O), Zn at 2.07 Å (4 O)", "Bader_charge_e": 0.59}], "trapped_electrons": {"of_the_highest_filled_level": "Ga with 3 O has 20% (and gains 0.73 e), In with 4 O has 12% (and gains 0.42 e)", "closest_of_those_metals": "Ga–In at 2.79 Å, against 3.48 in the perfect film"}, "from_the_chosen_site_Å": 3.33, "film's_change": {"furthest_move": "O by 1.79 Å", "move_over_0.5_Å": "3 O, 2 Zn and 1 Ga", "bonds_broken": "1 Ga–O and 3 Zn–O", "bonds_made": "1 In–O and 2 Zn–O"}, "atoms_within_3.5_Å_xyz": "H 0.00 0.00 0.00; O -0.89 0.41 -0.06; O 1.95 -0.50 -0.66; Zn -2.18 -1.13 -0.26; Zn -0.69 2.12 -1.11; In 2.04 -0.09 1.65; Ga -0.38 -1.32 2.28; Zn -1.61 1.35 1.63; O -1.09 -2.45 0.89; O 1.87 1.96 1.22; In 1.28 0.31 -2.67; O 1.02 2.25 -1.91; O -1.98 -0.30 2.54; O -1.86 -2.21 -1.85; O -1.14 0.40 -3.23; Ga 2.66 -2.18 -0.57", "H's_wavenumbers_cm⁻¹": [3509, 947, 774], "trapped_electrons'_Kohn–Sham_level_eV": {"r²SCAN": -0.48, "HSE06": -1.15, "DD-PBE0": -1.89, "HISS": -1.76, "HSE06, relaxed": -1.18}, "formation_energy_eV": {"r²SCAN": 1.07, "HSE06": 0.9, "DD-PBE0": 0.56, "HISS": 0.75, "HSE06, relaxed": 0.86}, "of_which_the_images'_correction_in_r²SCAN_eV": 0.06, "relaxed_at_+1,_in_r²SCAN_at_the_lower_cutoff": {"over_the_form_given_at_+1_eV": 0.14, "film's_furthest_atom_from_its_first_place_Å": 0.97}}], "level_(+1/−1)_from_the_conduction_edge_eV": {"r²SCAN": 0.94, "HSE06": 0.77, "DD-PBE0": 0.44, "HISS": 0.54, "HSE06, relaxed": 0.74}, "that_level_with_each_form_at_−1_eV": {"searched as H⁻ on metal": {"r²SCAN": 1.24, "HSE06": 1.12, "DD-PBE0": 0.78, "HISS": 0.81}, "searched as a hydroxyl beside two trapped electrons": {"r²SCAN": 0.94, "HSE06": 0.77, "DD-PBE0": 0.44, "HISS": 0.54, "HSE06, relaxed": 0.74}}, "stable_charge_at_the_conduction_edge,_before_any_hop": {"r²SCAN": "+1", "HSE06": "+1", "DD-PBE0": "+1", "HISS": "+1", "HSE06, relaxed": "+1"}, "those_methods_agree_on_it": true, "notes": ["In the first form at −1, relaxing in HSE06 led to another structure, with a move of 0.6 Å, so that has no value.", "In the second form at −1, the film doesn't go back once the defect is undone, but in r²SCAN stays 0.20 eV over where it began."], "note_on_the_runs": "A run of rough relaxations has up to four, with the time of all and the steps of the longest.", "run_times": ["rough r²SCAN relaxations of a search, in our DFT code, 29 runs (162 to 163 atoms): 32 to 452 s each on 8 vCPUs (AMD EPYC, Intel Xeon).", "relaxations with a learned potential, and not DFT, 2 runs (163 atoms): 6 to 8 s each on one shared H100.", "rough r²SCAN relaxations of a search, in our DFT code, 31 runs (162 to 163 atoms): 63 to 1,010 s each on 4 vCPUs (AMD EPYC, Intel Xeon).", "r²SCAN relaxation and single point, in our DFT code, 6 runs (162 to 163 atoms): 138 to 483 s each on 8 vCPUs (AMD EPYC, Intel Xeon).", "single points in HSE06, DD-PBE0, HISS, with the search for lower states, in our DFT code, 3 runs (163 atoms): 40 to 50 s each on one H100.", "HSE06 relaxation and single point, in our DFT code, 3 runs (163 atoms): 26 to 29 s each on one H100.", "r²SCAN force constants by finite differences, in our DFT code, 3 runs (163 atoms): 150 to 353 s each on 8 vCPUs (AMD EPYC).", "the molecule H₂ in each method, in our DFT code (2 atoms): 46 s on one H200.", "single points in HSE06, DD-PBE0, HISS, with the search for lower states, in our DFT code (162 atoms): 574 s on 16 vCPUs (AMD EPYC).", "HSE06 relaxation and single point, in our DFT code (162 atoms): 355 s on 16 vCPUs (AMD EPYC).", "single points in r²SCAN, HSE06, DD-PBE0, HISS, with the search for lower states, in our DFT code (162 atoms): 3,157 s on 32 vCPUs (Intel Xeon).", "single points in HSE06, with the search for lower states, in our DFT code (162 atoms): 38 s on one H100."]}